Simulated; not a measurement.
{"material": "amorphous Ta₄₄Si₃₇Hf₁₉ oxide", "nominal_atomic_percent": {"Hf": 5.9, "O": 68.94, "Si": 11.49, "Ta": 13.66}, "how_its_cells_were_made": "The learned potential PET-MAD-S 1.6 cooled 6 melts of about 102 atoms (starting temperature 4400 to 4500 K) at 97 to 99 K/ps, with its pressure corrected to DFT's, to 45% of their starting temperature, and then to 300 K in a few ps. VASP, in r²SCAN+rVV10 without spin, then relaxed each glass's atoms and volume at 0 K. Springs kept the hot anions from pairing. So fast a quench leaves more disorder than a real glass has, and the composition may really crystallise or unmix.", "cell": "Number 3 of 6. One cell's values scatter about the glass's.", "atoms_in_the_cell": {"Hf": 6, "O": 71, "Si": 12, "Ta": 14}, "structure": {"method": "A learned potential's quench, last relaxed in r²SCAN+rVV10 by our DFT code.", "cubic_cell_side_angstrom": 11.134, "positions_angstrom": {"Hf": [[5.89, 9.75, 9.96], [0.73, 7.16, 4.06], [3.69, 8.7, 5.27], [6.56, 2.97, 3.62], [1.87, 7.33, 7.65], [5.8, 6.05, 1.62]], "O": [[0.3, 7.76, 6.07], [5.26, 5.29, 7.71], [4.46, 1.88, 4.02], [7.49, 8.13, 0.25], [3.04, 6.53, 9.06], [0.79, 5.61, 7.8], [5.83, 2.79, 10.48], [6.18, 5.75, 5.33], [7.21, 0.34, 6.6], [2.52, 7.96, 3.73], [3.95, 1.43, 0.71], [5.3, 8.09, 1.98], [10.67, 3.17, 4.47], [7.28, 6.85, 9.04], [3.67, 6.77, 6.24], [7.34, 7.12, 2.8], [5.29, 5.94, 10.8], [6.22, 10.45, 0.96], [6.05, 2.74, 5.66], [3.26, 3.89, 0.36], [7.21, 1.04, 4.02], [1.87, 0.43, 7.57], [5.6, 4.47, 2.69], [5.31, 8.02, 4.48], [9.31, 7.78, 7.72], [0.3, 2.91, 7.28], [9.36, 9.71, 6.04], [1.59, 1.72, 3.13], [8.44, 3.08, 10.08], [10.96, 6.08, 2.65], [1.26, 5.5, 0.5], [7.58, 5.45, 0.59], [4.86, 10.13, 6.12], [6.95, 2.55, 8.06], [3.38, 10.3, 2.35], [9.43, 5.42, 9.31], [2.71, 2.34, 9.44], [10.22, 7.02, 0.23], [7.33, 9.38, 4.03], [10.99, 3.38, 9.69], [9.92, 1.81, 0.57], [6.94, 8.05, 6.62], [9.01, 7.27, 5.12], [10.88, 8.81, 3.6], [4.1, 4.23, 5.57], [4.09, 9.0, 11.07], [9.53, 4.65, 6.41], [8.93, 9.66, 2.04], [7.0, 0.72, 10.14], [4.62, 10.94, 9.0], [10.01, 4.44, 0.76], [1.42, 1.8, 0.4], [8.67, 2.28, 6.04], [5.16, 8.28, 8.8], [3.59, 6.3, 1.59], [7.51, 9.45, 8.88], [1.6, 8.1, 1.09], [6.8, 2.11, 1.8], [10.93, 0.77, 9.39], [2.68, 10.69, 4.95], [8.19, 3.95, 4.1], [1.25, 5.3, 4.94], [0.18, 10.82, 1.98], [1.56, 10.33, 10.7], [4.22, 1.57, 6.84], [2.78, 9.08, 7.15], [9.7, 0.1, 3.98], [10.22, 9.84, 10.91], [2.17, 4.29, 2.67], [2.47, 2.53, 5.36], [0.75, 8.15, 9.02]], "Si": [[9.85, 3.19, 10.87], [7.16, 1.95, 6.59], [7.74, 8.11, 8.02], [4.19, 2.59, 5.57], [9.29, 3.56, 5.21], [2.85, 2.39, 11.06], [9.84, 8.19, 6.22], [2.6, 5.03, 1.3], [10.25, 10.12, 2.95], [7.11, 2.3, 9.61], [4.79, 5.54, 6.17], [10.91, 5.75, 1.09]], "Ta": [[0.06, 0.43, 0.22], [7.05, 7.36, 4.81], [0.57, 8.76, 10.74], [8.1, 10.85, 4.98], [1.37, 3.58, 4.25], [10.54, 4.52, 8.03], [3.43, 8.53, 1.55], [7.2, 8.96, 1.95], [1.08, 1.77, 8.54], [4.89, 6.5, 9.12], [5.83, 1.27, 0.56], [8.44, 6.5, 10.56], [2.99, 0.64, 3.52], [3.73, 10.92, 7.35]]}}, "density": {"method": "The volume that VASP's r²SCAN+rVV10 gave after the learned potential's quench.", "known_error": "It was 4% from the measured density (root mean square) in 45 oxide glasses and dense films.", "g_per_cm3": 6.11}, "thermal_conductivity": {"method": "Calculated by the harmonic theory of Allen and Feldman, in r²SCAN+rVV10 without spin, by our plane-wave PAW DFT code. That relaxed the cell's atoms again at its volume, to 0.003 eV/Å, and found its force constants by perturbation theory, at 500 eV and Γ. They were interpolated to 4×4×4 wavevectors, with the long-ranged forces of the Born charges. A mode's diffusivity sums its couplings to the others by the heat flux, and we gave that sum's delta function a Gaussian's standard deviation of 1.2 meV, which is four spacings of the lower half of the modes. The modes have Bose–Einstein statistics, and the structure is frozen at every temperature. Anharmonicity, the long free paths of sound waves, any electrons' heat and a film's interfaces are left out.", "known_error": "It usually reads low, and it failed its check on films. For about 55 bulk oxide glasses at room temperature, it gave a median 0.8 of the measured value, and 0.65 to 1.1 for eight in ten. About a quarter of those were measured as diffusivities, which we multiplied by our own heat capacities. For 19 oxide and nitride films the median was 0.8 too, but that range was 0.5 to 1.6, and it predicted the changes between one laboratory's films no better than assuming none. In–Zn and In–Ga–Zn oxides read 0.45 to 0.75, and no oxide of Hf or Zr could be checked. Other temperatures are nearly unchecked, and the cold values can be much lower still, as Si₃N₄'s was at 100 K.", "at_300_k_w_per_m_k": 0.602, "along_x_y_and_z_at_300_k_w_per_m_k": [0.607, 0.592, 0.608], "by_temperature_w_per_m_k": {"100 K": 0.321, "150 K": 0.424, "200 K": 0.5, "250 K": 0.557, "300 K": 0.602, "400 K": 0.665, "500 K": 0.704, "600 K": 0.73}}, "dielectric_response": {"method": "Perturbation theory in r²SCAN+rVV10 by our DFT code, on a shifted 2×2×2 mesh, with the ions' part from the harmonic modes at Γ. One soft mode can dominate that part in a cell.", "known_error": "These weren't themselves checked against measurements. In 356 oxide cells both constants were a median 2% above those of a method in VASP, whose static constant erred by about 25% against measured oxides. That one was 1.6 to 1.8 times too high for five of nine films with much La or Zr, and only 0.4 to 0.6 of the four highest measured constants, those of Nb₂O₅, SrTa₂O₆, LaLuO₃ and a bismuth borate.", "electronic_dielectric_constant": 3.49, "static_dielectric_constant": 11.6, "mean_born_charges_e": {"Hf": 5.18, "O": -2.12, "Si": 3.69, "Ta": 5.36}}, "run_times": ["r²SCAN+rVV10 relaxation, perturbation theory with a field and Allen–Feldman sums in our DFT code (103 atoms): 654 s on 16 vCPUs (AMD EPYC)."]}